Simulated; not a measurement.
{"formula": "KAgSnBr6", "space_group": "P-31c", "property": "electric field gradients and quadrupole couplings", "method": {"name": "r²SCAN+rVV10", "program": "dft", "known_error": "In our tests on 74 crystals, 83 quadrupole couplings of various elements lay typically 10% from the measured ones, and within 25% four times in five, though small ones can be far off."}, "notes": ["The gradients are for atoms at rest. Vzz is the tensor's principal value of largest size. A coupling is the size of eQVzz/h, for the isotope's tabulated quadrupole moment Q (Stone, IAEA, INDC(NDS)-0833, 2021).", "Spin–orbit coupling is left out, which can move the gradients at and beside Sn. In our tests it moved some heavy elements' by next to nothing, and Bi's in Bi₂Se₃ by over half.", "The remaining notes are on the crystal's structure and ground state.", "r²SCAN+rVV10 puts Cu's and Ag's filled d levels too high, so such a compound's gap is typically 1 to 2 eV too narrow, and can close."], "values": {"sites": {"K": {"Vzz_1e21_V_per_m2": -0.34, "asymmetry": 0.0, "isotope": "39K", "quadrupole_coupling_size_MHz": 0.489, "highest_NQR_line_MHz": 0.245}, "Ag": {"Vzz_1e21_V_per_m2": 1.63, "asymmetry": 0.0}, "Sn": {"Vzz_1e21_V_per_m2": -0.31, "asymmetry": 0.0}, "Br": {"Vzz_1e21_V_per_m2": 36.7, "asymmetry": 0.36, "Vzz_axis": "towards a neighbouring Sn", "isotope": "79Br", "quadrupole_coupling_size_MHz": 274, "highest_NQR_line_MHz": 140}}}, "structure": {"cell": {"a": 7.139, "c": 13.476}, "sites": [["K", "2b", 0, 0, 0], ["Ag", "2c", "1/3", "2/3", 0.25], ["Sn", "2d", "2/3", "1/3", 0.25], ["Br", "12i", 0.0236, 0.3805, 0.6359]], "relaxed_in": "r²SCAN+rVV10", "starting_structure": "a calculated one from the Alexandria database"}, "ground_state": {"method": "r²SCAN+rVV10", "program": "dft", "energy_above_hull_meV_per_atom": 50, "magnetic_order": "none"}, "notes_on_the_results": {"notes": ["By Löwdin's projections, Br's p orbital along the axis of Vzz holds 1.57 electrons, and the two across it 1.93 each on average. These counts move charge from anions to cations, so they compare only between sites with like neighbours, and to about 0.03 electron. In our tests such counts followed large changes of a gradient, but not always those of about 10%."]}, "run_times": {"this_property": ["r²SCAN+rVV10 single point with electric field gradients (18 atoms, 75 k-points): 12 s on 16 vCPUs (Intel Xeon).", "r²SCAN+rVV10 single point (18 atoms, 75 k-points): 12 s on 16 vCPUs (Intel Xeon).", "Together these used 6.4 vCPU-minutes."]}}